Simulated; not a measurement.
{"formula": "Ag5ZnAl6", "space_group": "C2/m", "property": "orbital make-up of the electronic states", "method": {"name": "r²SCAN, with Löwdin's projections of the states", "program": "our DFT code", "known_error": "In our tests on 61 crystals, our DFT code and VASP agreed within 0.05 eV on a centre and 1 point on a share nine times in ten, but another choice of orbitals often changes a share by 10 to 60% of itself, and typically moves a centre by 0.1 eV, or by 0.3 for an early metal's d and 0.7 for a metal's p."}, "notes": ["Our DFT code projects the states on free atoms' orbitals, made orthogonal by Löwdin's method, and our own script averages over energy, so counts and shares are approximate.", "A shell's centre is the mean energy of the middle 80% of its filled states, over all its element's atoms, and its marks are the means around their 10% and 90% points. Its count includes its share of the bonds, so a formally empty shell has one too.", "In our tests against measurement (in arXiv:1505.05245 and arXiv:2007.11150), r²SCAN put the d states of Zn and Cd 1.6 to 3.2 eV too high.", "Energies are from the Fermi level, and states are counted down to −12 eV, or −17 for Zn 3d and Al 3p. A shell may have gaps between its marks, so its centre is a mean and needn't be a level. Weight in a distant band can pull a mark far out, and the centre too.", "Densities of states are of both spins, and are converged to about 5%, except beside narrow peaks and in dips. Those at the Fermi level are averaged over about 0.1 eV, so beside a steep edge they take in its tail."], "caution": "Some of these results are doubtful; see the notes after them.", "structure": {"cell": {"a": 5.022, "b": 8.83, "c": 8.948, "beta": 100.26}, "sites": [["Ag", "2a", 0, 0, 0], ["Ag", "4g", 0, 0.3325, 0], ["Ag", "4h", 0, 0.166, 0.5], ["Zn", "2d", 0, 0.5, 0.5], ["Al", "4i", 0.2534, 0, 0.749], ["Al", "8j", 0.2495, 0.3343, 0.7488]], "relaxed_in": "r²SCAN", "starting_structure": "a calculated one from the Alexandria database"}, "values": {"filled_shells": {"Ag 4d": {"electrons_per_atom": 9.8, "centre_eV": -5.77, "lower_mark_eV": -6.9, "upper_mark_eV": -4.3}, "Zn 3d": {"electrons_per_atom": 10.0, "centre_eV": -7.95, "lower_mark_eV": -8.2, "upper_mark_eV": -7.3}, "Al 3p": {"electrons_per_atom": 2.4, "centre_eV": -4.09, "lower_mark_eV": -8.2, "upper_mark_eV": -0.8}}, "states_at_the_fermi_level_per_eV_per_atom": 0.32, "mean_states_per_eV_per_atom_in_ranges_from_the_fermi_level": {"−1.5 to 0 eV": 0.31, "−0.3 to 0 eV": 0.32, "0 to 0.3 eV": 0.29, "0 to 1.5 eV": 0.3}, "shares_at_the_fermi_level_percent": {"Al 3p": 48, "Ag 4d": 8, "the rest": 43}, "states_at_the_fermi_level_per_eV_per_atom_of_its_element": {"Ag 4d": 0.063, "Zn 3d": 0.013, "Al 3p": 0.31}}, "ground_state": {"method": "r²SCAN", "program": "our DFT code", "energy_above_hull_meV_per_atom": 33, "magnetic_order": "none"}, "notes_on_the_results": {"notes": ["Within 1.5 eV of the Fermi level the density of states, per eV and atom and averaged over about 0.1 eV, is highest (0.34) at −0.60 eV. Within 1.5 eV of the Fermi level it is lowest (0.27) at +0.70 eV.", "The rest of the states lies in shells that aren't named, such as most elements' outer s, or in no orbital, as between the atoms. At the Fermi level it is so large that the named shells are a poor description. Most metals' empty p shells aren't projected on, so their neighbours' counts and shares take in part of that weight."]}, "run_times": {"this_property": ["Our DFT code, r²SCAN single point with density of states (12 atoms, 256 k-points, 1,800-point k-mesh for the density of states): 33 s on 16 vCPUs (AMD EPYC)."]}}